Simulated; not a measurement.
{"material": "amorphous Si₀.₈Sc₀.₂O₁.₉ on Si", "family": "amorphous insulators on silicon, germanium and other cubic channels", "design": {"channel": "Si", "host": "Si", "guest": "Sc", "share": 0.2, "nitrogen": 0}, "what": "one periodic stack of amorphous Si₀.₈Sc₀.₂O₁.₉ and Si(001), with two interfaces", "formula": "Sc8O92Si120", "method": "A stack is periodic, with two abrupt interfaces on Si(001), and has no native oxide, interlayer, hydrogen or fixed charge. The insulator has just enough extra anions to take the electrons of the faces' cut bonds. The insulator was melted and quenched between the faces by the learned potential PET-MAD, with every mass set to 25 u, under restraints that keep the channel whole, its back bonds free of anions, the anions apart and the film unpolarised. Then r²SCAN relaxed it for up to about eight steps at one k-point, with the channel's inner planes held, and lined up the two sides by the potentials at their atoms. The insulator's edges are medians over 6 cells of the glass alone, which PET-MAD quenched and r²SCAN relaxed. They are from PBE0 with 1/ε∞ of exact exchange, in one snapshot of PET-MAD's zero-point and 300 K vibrations. The channel's edges are HSE06's at r²SCAN's lattice, with the valence edge raised as spin–orbit coupling raises r²SCAN's. The code is our DFT code, but for the channel's lattice and spin–orbit shift and the glass's ε∞, which are VASP's.", "check_against_measurements": {"summary": "This method failed its check, against internal photoemission from one group on 12 channels and photoemission from seven groups on silicon. Between channels, a change in the insulator's conduction edge over the channel's valence edge was 0.68 eV off (root mean square), where 0.5 was allowed and predicting no change gives 0.70. A change of insulator was 0.69 eV off for electrons, against 0.64, and 0.87 for holes, against 0.92. Without silica, both were about twice as far off as predicting no change. Against internal photoemission, the conduction edges of insulators other than silica lay 0.5 eV too low on silicon, on average, and 0.5 eV too high on germanium. Barriers for holes were 0.7 eV too high on average, and Al₂O₃'s and HfO₂'s on silicon 0.9 to 2.3 eV too high. Nine of the alloy channels weren't compared, SiGe among them. The channel's gap, which the barrier for electrons subtracts, is unchecked, as are the density, the permittivity and the bonds.", "properties": {}}, "caveats": ["The potential feels no long-range field, and it sets where the ions near the interface end up, and so the interface's dipole. Melting eight pairs again in r²SCAN moved their mean barriers by up to 0.7 eV, and the standard errors leave that out.", "A stack has a gap if r²SCAN gives it over 0.3 eV at its one k-point. The others are averaged in, and the mean is unsound if they are the majority.", "By our own rule, a cell is partly crystallised if its cations' strongest Bragg peak is over half a perfect crystal's. Glassy ones have 0.15 to 0.4 of it, and some lie between.", "The hybrid's gaps of these glasses can miss those of real films by about 2 eV either way. Silica's is 9.9 eV against a measured 8.9 (Afanas'ev and Stesmans, 2000)."], "against_photoemission": "This very pair wasn't compared. In the check's SiO₂ on Si, the insulator's conduction edge over the channel's valence edge is 0.11 eV below the median of 3 series of measurements (whose values span 0.2 eV), and the barrier for holes is 1.13 eV above the median of 5 series of measurements (whose values span 0.5 eV). This design may miss by another amount.", "this_stack": {"electron_barrier_ev": 3.85, "hole_barrier_ev": 4.086, "r2scan_gap_at_one_k_point_ev": 0.578}, "mean_of_all_stacks": {"electron_barrier_ev": 2.913, "hole_barrier_ev": 5.023, "percent_with_a_gap": 100.0}, "partly_crystallised": false, "strongest_bragg_peak_of_the_cations": 0.195, "mean_atom_of_the_channel_faces": {"bonds_to_insulator_anions": 1.875, "bonds_to_insulator_cations": 0.0, "bonds_along_the_face": 0.125, "share_with_under_four_bonds": 0.062}, "largest_force_left_ev_angstrom": 0.062, "quench_ps": 13.8, "structure_from_learned_potential": {"lattice_angstrom": [[10.88, 0.0, 0.0], [0.0, 10.88, 0.0], [0.0, 0.0, 31.083]], "sites_fractional": [["Si", 0.0236, 0.0179, 0.4373], ["Si", 0.2233, 0.2303, 0.4287], ["Si", 0.9822, 0.4755, 0.4353], ["Si", 0.2665, 0.7748, 0.4392], ["Si", 0.4642, 0.9884, 0.4338], ["Si", 0.768, 0.2798, 0.4395], ["Si", 0.5013, 0.531, 0.4363], ["Si", 0.7536, 0.7663, 0.4425], ["Si", 0.1152, 0.3735, 0.3887], ["Si", 0.3686, 0.125, 0.3878], ["Si", 0.1224, 0.8722, 0.3939], ["Si", 0.364, 0.6312, 0.3931], ["Si", 0.6243, 0.3869, 0.3971], ["Si", 0.8679, 0.1238, 0.3977], ["Si", 0.6167, 0.8732, 0.3966], ["Si", 0.8754, 0.6332, 0.3978], ["Si", 0.9913, 0.2424, 0.349], ["Si", 0.2445, 0.9956, 0.3479], ["Si", 0.9989, 0.7478, 0.3507], ["Si", 0.2469, 0.499, 0.3493], ["Si", 0.5025, 0.2555, 0.3509], ["Si", 0.7454, 0.9979, 0.3524], ["Si", 0.5003, 0.7492, 0.3501], ["Si", 0.7515, 0.5078, 0.3518], ["Si", 0.125, 0.125, 0.3063], ["Si", 0.375, 0.375, 0.3063], ["Si", 0.125, 0.625, 0.3063], ["Si", 0.375, 0.875, 0.3063], ["Si", 0.625, 0.125, 0.3063], ["Si", 0.875, 0.375, 0.3063], ["Si", 0.625, 0.625, 0.3063], ["Si", 0.875, 0.875, 0.3063], ["Si", 0.0, 0.0, 0.2625], ["Si", 0.25, 0.25, 0.2625], ["Si", 0.0, 0.5, 0.2625], ["Si", 0.25, 0.75, 0.2625], ["Si", 0.5, 0.0, 0.2625], ["Si", 0.75, 0.25, 0.2625], ["Si", 0.5, 0.5, 0.2625], ["Si", 0.75, 0.75, 0.2625], ["Si", 0.125, 0.375, 0.2188], ["Si", 0.375, 0.125, 0.2188], ["Si", 0.125, 0.875, 0.2188], ["Si", 0.375, 0.625, 0.2188], ["Si", 0.625, 0.375, 0.2188], ["Si", 0.875, 0.125, 0.2188], ["Si", 0.625, 0.875, 0.2188], ["Si", 0.875, 0.625, 0.2188], ["Si", 0.0, 0.25, 0.175], ["Si", 0.25, 0.0, 0.175], ["Si", 0.0, 0.75, 0.175], ["Si", 0.25, 0.5, 0.175], ["Si", 0.5, 0.25, 0.175], ["Si", 0.75, 0.0, 0.175], ["Si", 0.5, 0.75, 0.175], ["Si", 0.75, 0.5, 0.175], ["Si", 0.125, 0.125, 0.1313], ["Si", 0.375, 0.375, 0.1313], ["Si", 0.125, 0.625, 0.1313], ["Si", 0.375, 0.875, 0.1313], ["Si", 0.625, 0.125, 0.1313], ["Si", 0.875, 0.375, 0.1313], ["Si", 0.625, 0.625, 0.1313], ["Si", 0.875, 0.875, 0.1313], ["Si", 0.0033, 0.0004, 0.0885], ["Si", 0.2504, 0.2518, 0.0857], ["Si", 0.0052, 0.4902, 0.0879], ["Si", 0.2562, 0.7542, 0.0868], ["Si", 0.5082, 0.99, 0.0852], ["Si", 0.7579, 0.2428, 0.0862], ["Si", 0.5004, 0.4993, 0.0864], ["Si", 0.7515, 0.7469, 0.0883], ["Si", 0.1282, 0.3772, 0.0385], ["Si", 0.3903, 0.1303, 0.047], ["Si", 0.1379, 0.8908, 0.0444], ["Si", 0.3785, 0.6308, 0.0415], ["Si", 0.636, 0.3741, 0.0453], ["Si", 0.8862, 0.1163, 0.0406], ["Si", 0.6412, 0.8681, 0.0392], ["Si", 0.8772, 0.6155, 0.0478], ["Si", 0.044, 0.2066, 0.9978], ["Si", 0.1688, 0.0274, 0.982], ["Si", 0.0042, 0.7519, 0.0126], ["Si", 0.2102, 0.5564, 0.9998], ["Si", 0.5089, 0.2556, 0.0022], ["Si", 0.8051, 0.9556, 0.9953], ["Si", 0.5413, 0.7136, 0.9974], ["Si", 0.7501, 0.5062, 0.9988], ["O", 0.7769, 0.6824, 0.6651], ["O", 0.3022, 0.1036, 0.8426], ["O", 0.9075, 0.338, 0.6001], ["O", 0.0924, 0.991, 0.9382], ["O", 0.3088, 0.1562, 0.6323], ["O", 0.9254, 0.9999, 0.6288], ["O", 0.5258, 0.5138, 0.8339], ["Si", 0.8992, 0.9009, 0.5098], ["Si", 0.567, 0.8056, 0.9046], ["O", 0.2986, 0.7239, 0.7078], ["Si", 0.3413, 0.4014, 0.9411], ["O", 0.772, 0.2772, 0.8005], ["Sc", 0.54, 0.9489, 0.5624], ["O", 0.3592, 0.5313, 0.7498], ["O", 0.2875, 0.4864, 0.5146], ["O", 0.5776, 0.1178, 0.5458], ["Sc", 0.0321, 0.3343, 0.6491], ["O", 0.0689, 0.5173, 0.475], ["O", 0.7718, 0.0097, 0.9499], ["Si", 0.2709, 0.6511, 0.752], ["Si", 0.5962, 0.5223, 0.7886], ["Sc", 0.6424, 0.7107, 0.6219], ["Si", 0.172, 0.5779, 0.5062], ["Si", 0.6437, 0.1215, 0.6526], ["O", 0.0615, 0.3858, 0.7186], ["O", 0.9012, 0.4834, 0.6583], ["O", 0.0302, 0.679, 0.6755], ["O", 0.4507, 0.3523, 0.6113], ["O", 0.0999, 0.6087, 0.5502], ["O", 0.5547, 0.4066, 0.7587], ["O", 0.8102, 0.8868, 0.4674], ["O", 0.2322, 0.7519, 0.6313], ["O", 0.7022, 0.8833, 0.6], ["O", 0.2645, 0.2847, 0.4742], ["Si", 0.0933, 0.7828, 0.6453], ["Si", 0.3785, 0.0252, 0.6292], ["Sc", 0.1807, 0.2397, 0.7271], ["Si", 0.0873, 0.924, 0.8911], ["Si", 0.7779, 0.9937, 0.7314], ["O", 0.4852, 0.7599, 0.8654], ["O", 0.9014, 0.5803, 0.7341], ["O", 0.4777, 0.3154, 0.5052], ["O", 0.7401, 0.1198, 0.6129], ["O", 0.5993, 0.6541, 0.7663], ["O", 0.611, 0.6473, 0.5618], ["Si", 0.8317, 0.4593, 0.6109], ["Si", 0.833, 0.4014, 0.8178], ["O", 0.5944, 0.1918, 0.9682], ["Si", 0.9995, 0.0288, 0.673], ["O", 0.2277, 0.8674, 0.8867], ["O", 0.2358, 0.3043, 0.9266], ["O", 0.509, 0.0894, 0.4684], ["O", 0.8348, 0.4034, 0.87], ["Si", 0.8472, 0.7552, 0.8788], ["Si", 0.6943, 0.1525, 0.8123], ["Sc", 0.3633, 0.0143, 0.906], ["O", 0.4064, 0.3531, 0.9841], ["O", 0.7273, 0.1158, 0.8603], ["O", 0.6807, 0.459, 0.6195], ["O", 0.3451, 0.9351, 0.6689], ["O", 0.27, 0.5272, 0.9532], ["O", 0.0112, 0.2345, 0.9466], ["O", 0.2877, 0.277, 0.5584], ["O", 0.9145, 0.0377, 0.7153], ["Si", 0.5634, 0.3864, 0.6435], ["O", 0.7104, 0.6731, 0.4802], ["Si", 0.0936, 0.3071, 0.9107], ["O", 0.6961, 0.2359, 0.4824], ["O", 0.3715, 0.3284, 0.8315], ["O", 0.7792, 0.849, 0.736], ["Si", 0.3476, 0.7844, 0.6638], ["O", 0.9675, 0.8388, 0.8907], ["Si", 0.3121, 0.2918, 0.6101], ["O", 0.6863, 0.0445, 0.6937], ["Si", 0.1523, 0.1373, 0.8327], ["Si", 0.332, 0.3425, 0.5152], ["Si", 0.5916, 0.69, 0.5135], ["O", 0.6427, 0.6058, 0.9877], ["O", 0.7368, 0.0569, 0.7758], ["O", 0.8694, 0.5793, 0.5809], ["O", 0.5344, 0.9517, 0.9101], ["O", 0.5009, 0.4673, 0.6812], ["O", 0.0784, 0.0183, 0.8504], ["Si", 0.8065, 0.9935, 0.598], ["Si", 0.4365, 0.4227, 0.7269], ["O", 0.1024, 0.658, 0.9877], ["O", 0.7444, 0.5104, 0.8002], ["O", 0.0342, 0.4432, 0.9119], ["O", 0.8502, 0.9894, 0.5476], ["O", 0.469, 0.1661, 0.8904], ["O", 0.0908, 0.9109, 0.6722], ["Si", 0.0217, 0.495, 0.7526], ["O", 0.1317, 0.5916, 0.7575], ["O", 0.3106, 0.0381, 0.9662], ["O", 0.4788, 0.742, 0.645], ["O", 0.073, 0.1611, 0.6741], ["O", 0.7144, 0.7906, 0.9007], ["O", 0.1996, 0.3667, 0.631], ["O", 0.8162, 0.4529, 0.9552], ["O", 0.5033, 0.5931, 0.483], ["O", 0.1245, 0.1256, 0.4409], ["Si", 0.9749, 0.6778, 0.5654], ["O", 0.441, 0.4268, 0.9045], ["O", 0.5474, 0.8309, 0.5124], ["O", 0.3467, 0.3057, 0.7211], ["O", 0.0089, 0.7769, 0.602], ["O", 0.8772, 0.3776, 0.4522], ["O", 0.9259, 0.7618, 0.5257], ["O", 0.1437, 0.1694, 0.7828], ["Sc", 0.6488, 0.1003, 0.9162], ["O", 0.3712, 0.9587, 0.5831], ["Si", 0.8968, 0.6186, 0.6826], ["Si", 0.4288, 0.1949, 0.8415], ["Sc", 0.7715, 0.7052, 0.772], ["O", 0.3618, 0.8868, 0.4502], ["O", 0.8823, 0.6255, 0.9014], ["Si", 0.4026, 0.4593, 0.855], ["O", 0.62, 0.2633, 0.6647], ["O", 0.2212, 0.7025, 0.4823], ["O", 0.5415, 0.1663, 0.809], ["O", 0.2883, 0.5496, 0.855], ["O", 0.5252, 0.0546, 0.6324], ["O", 0.504, 0.7519, 0.949], ["O", 0.015, 0.9685, 0.487], ["O", 0.9052, 0.8417, 0.9875], ["Sc", 0.314, 0.7274, 0.8512], ["Si", 0.5644, 0.1904, 0.5025], ["O", 0.0991, 0.2482, 0.8631], ["Si", 0.8898, 0.4822, 0.9101], ["O", 0.291, 0.7443, 0.7906], ["O", 0.967, 0.4337, 0.7964], ["O", 0.8337, 0.7488, 0.8281]]}, "structure_after_r2scan": {"lattice_angstrom": [[10.88, 0.0, 0.0], [0.0, 10.88, 0.0], [0.0, 0.0, 31.083]], "sites_fractional": [["Si", 0.0251, 0.0204, 0.4381], ["Si", 0.2209, 0.2309, 0.4291], ["Si", 0.981, 0.4752, 0.4357], ["Si", 0.2658, 0.7757, 0.4397], ["Si", 0.462, 0.9887, 0.4343], ["Si", 0.7679, 0.2803, 0.4404], ["Si", 0.501, 0.5299, 0.4361], ["Si", 0.7502, 0.7657, 0.4425], ["Si", 0.1128, 0.3729, 0.3889], ["Si", 0.367, 0.1259, 0.3885], ["Si", 0.1221, 0.8744, 0.3946], ["Si", 0.3624, 0.6316, 0.3934], ["Si", 0.6249, 0.3853, 0.3971], ["Si", 0.8678, 0.1242, 0.3987], ["Si", 0.6141, 0.8736, 0.397], ["Si", 0.8764, 0.6349, 0.3986], ["Si", 0.9903, 0.2413, 0.349], ["Si", 0.2447, 0.9958, 0.348], ["Si", 0.9998, 0.7488, 0.3507], ["Si", 0.2458, 0.4979, 0.3493], ["Si", 0.5015, 0.2546, 0.3508], ["Si", 0.7457, 0.9978, 0.3527], ["Si", 0.4996, 0.7491, 0.3499], ["Si", 0.7523, 0.509, 0.3519], ["Si", 0.125, 0.125, 0.3063], ["Si", 0.375, 0.375, 0.3063], ["Si", 0.125, 0.625, 0.3063], ["Si", 0.375, 0.875, 0.3063], ["Si", 0.625, 0.125, 0.3063], ["Si", 0.875, 0.375, 0.3063], ["Si", 0.625, 0.625, 0.3063], ["Si", 0.875, 0.875, 0.3063], ["Si", 0.0, 0.0, 0.2625], ["Si", 0.25, 0.25, 0.2625], ["Si", 0.0, 0.5, 0.2625], ["Si", 0.25, 0.75, 0.2625], ["Si", 0.5, 0.0, 0.2625], ["Si", 0.75, 0.25, 0.2625], ["Si", 0.5, 0.5, 0.2625], ["Si", 0.75, 0.75, 0.2625], ["Si", 0.125, 0.375, 0.2188], ["Si", 0.375, 0.125, 0.2188], ["Si", 0.125, 0.875, 0.2188], ["Si", 0.375, 0.625, 0.2188], ["Si", 0.625, 0.375, 0.2188], ["Si", 0.875, 0.125, 0.2188], ["Si", 0.625, 0.875, 0.2188], ["Si", 0.875, 0.625, 0.2188], ["Si", 0.0, 0.25, 0.175], ["Si", 0.25, 0.0, 0.175], ["Si", 0.0, 0.75, 0.175], ["Si", 0.25, 0.5, 0.175], ["Si", 0.5, 0.25, 0.175], ["Si", 0.75, 0.0, 0.175], ["Si", 0.5, 0.75, 0.175], ["Si", 0.75, 0.5, 0.175], ["Si", 0.125, 0.125, 0.1313], ["Si", 0.375, 0.375, 0.1313], ["Si", 0.125, 0.625, 0.1313], ["Si", 0.375, 0.875, 0.1313], ["Si", 0.625, 0.125, 0.1313], ["Si", 0.875, 0.375, 0.1313], ["Si", 0.625, 0.625, 0.1313], ["Si", 0.875, 0.875, 0.1313], ["Si", 0.0003, 0.0025, 0.0898], ["Si", 0.2537, 0.2472, 0.0834], ["Si", 0.0047, 0.4907, 0.0884], ["Si", 0.2572, 0.7534, 0.0875], ["Si", 0.504, 0.9914, 0.0835], ["Si", 0.7567, 0.2434, 0.0875], ["Si", 0.4999, 0.5005, 0.0874], ["Si", 0.7494, 0.7479, 0.0886], ["Si", 0.126, 0.3767, 0.039], ["Si", 0.3891, 0.1237, 0.0376], ["Si", 0.1318, 0.8871, 0.0473], ["Si", 0.3759, 0.6286, 0.0419], ["Si", 0.6394, 0.3784, 0.0475], ["Si", 0.8806, 0.1173, 0.042], ["Si", 0.6365, 0.8659, 0.0388], ["Si", 0.8769, 0.6177, 0.0494], ["Si", 0.0355, 0.2089, 1.0], ["Si", 0.1673, 0.0343, 0.9918], ["Si", 0.0009, 0.7524, 0.014], ["Si", 0.2059, 0.5559, 0.0009], ["Si", 0.5159, 0.2662, 0.0033], ["Si", 0.8016, 0.956, 0.998], ["Si", 0.5387, 0.7084, 0.9981], ["Si", 0.7519, 0.5084, 0.0018], ["O", 0.7671, 0.6834, 0.6664], ["O", 0.2954, 0.1059, 0.8452], ["O", 0.8997, 0.336, 0.6021], ["O", 0.1469, 0.0015, 0.939], ["O", 0.3019, 0.1529, 0.6314], ["O", 0.9157, 0.9976, 0.6297], ["O", 0.523, 0.5183, 0.8365], ["Si", 0.8939, 0.8998, 0.5098], ["Si", 0.5647, 0.814, 0.9086], ["O", 0.2911, 0.721, 0.7074], ["Si", 0.339, 0.4027, 0.9434], ["O", 0.7643, 0.2787, 0.8066], ["Sc", 0.5343, 0.9483, 0.5607], ["O", 0.3537, 0.5318, 0.7512], ["O", 0.2856, 0.4895, 0.5169], ["O", 0.5744, 0.1186, 0.5467], ["Sc", 0.0255, 0.3336, 0.6498], ["O", 0.069, 0.5164, 0.4753], ["O", 0.7706, 0.0166, 0.953], ["Si", 0.2633, 0.65, 0.7518], ["Si", 0.5925, 0.5252, 0.7907], ["Sc", 0.635, 0.7084, 0.6217], ["Si", 0.1697, 0.5795, 0.5067], ["Si", 0.6362, 0.1172, 0.6528], ["O", 0.054, 0.3844, 0.7195], ["O", 0.893, 0.4844, 0.6593], ["O", 0.0205, 0.6802, 0.677], ["O", 0.4436, 0.35, 0.6128], ["O", 0.0942, 0.6087, 0.5504], ["O", 0.5488, 0.4093, 0.7614], ["O", 0.8011, 0.8868, 0.4687], ["O", 0.2219, 0.7472, 0.6313], ["O", 0.6946, 0.8819, 0.5998], ["O", 0.2682, 0.2948, 0.4725], ["Si", 0.084, 0.781, 0.6456], ["Si", 0.3715, 0.0217, 0.6282], ["Sc", 0.1737, 0.2381, 0.7283], ["Si", 0.0962, 0.9271, 0.8939], ["Si", 0.771, 0.9939, 0.7321], ["O", 0.4902, 0.7857, 0.8658], ["O", 0.8934, 0.5802, 0.7355], ["O", 0.4775, 0.3166, 0.5065], ["O", 0.7323, 0.1178, 0.6132], ["O", 0.5974, 0.6586, 0.7699], ["O", 0.6086, 0.6437, 0.5617], ["Si", 0.8242, 0.4584, 0.6118], ["Si", 0.829, 0.4043, 0.8207], ["O", 0.5982, 0.2132, 0.9657], ["Si", 0.9919, 0.0272, 0.6733], ["O", 0.2324, 0.8659, 0.8858], ["O", 0.2344, 0.302, 0.9297], ["O", 0.5057, 0.088, 0.47], ["O", 0.8349, 0.4139, 0.8727], ["Si", 0.849, 0.7656, 0.885], ["Si", 0.687, 0.1513, 0.8143], ["Sc", 0.3545, 0.0188, 0.9119], ["O", 0.4058, 0.3589, 0.9866], ["O", 0.7168, 0.1028, 0.8613], ["O", 0.6734, 0.4564, 0.6212], ["O", 0.3365, 0.9312, 0.6677], ["O", 0.2657, 0.5278, 0.9541], ["O", 0.0089, 0.2307, 0.9477], ["O", 0.2842, 0.2771, 0.5578], ["O", 0.9081, 0.0351, 0.716], ["Si", 0.5563, 0.3824, 0.645], ["O", 0.7081, 0.6697, 0.4799], ["Si", 0.0917, 0.3086, 0.9134], ["O", 0.6957, 0.2344, 0.4832], ["O", 0.3676, 0.3304, 0.8349], ["O", 0.774, 0.8501, 0.7404], ["Si", 0.3388, 0.7805, 0.6628], ["O", 0.9714, 0.8499, 0.899], ["Si", 0.3056, 0.2891, 0.6096], ["O", 0.6797, 0.038, 0.6935], ["Si", 0.147, 0.1415, 0.835], ["Si", 0.3314, 0.3461, 0.5153], ["Si", 0.5894, 0.6859, 0.5132], ["O", 0.642, 0.6027, 0.9888], ["O", 0.7288, 0.0648, 0.7752], ["O", 0.8637, 0.577, 0.5816], ["O", 0.5226, 0.9547, 0.9231], ["O", 0.4952, 0.4625, 0.6832], ["O", 0.0751, 0.023, 0.8546], ["Si", 0.7988, 0.9918, 0.5978], ["Si", 0.4306, 0.4218, 0.7291], ["O", 0.0998, 0.6593, 0.989], ["O", 0.7404, 0.513, 0.8029], ["O", 0.0341, 0.4455, 0.9154], ["O", 0.8457, 0.988, 0.548], ["O", 0.4607, 0.1605, 0.8931], ["O", 0.0836, 0.9098, 0.6722], ["Si", 0.0138, 0.4943, 0.7531], ["O", 0.1248, 0.59, 0.7583], ["O", 0.3199, 0.0626, 0.9903], ["O", 0.4699, 0.7377, 0.6442], ["O", 0.0648, 0.16, 0.6751], ["O", 0.714, 0.8036, 0.9059], ["O", 0.1935, 0.3629, 0.6316], ["O", 0.819, 0.4546, 0.9583], ["O", 0.5008, 0.589, 0.4833], ["O", 0.1257, 0.1274, 0.446], ["Si", 0.9683, 0.6761, 0.5653], ["O", 0.4392, 0.4259, 0.9068], ["O", 0.5452, 0.8266, 0.5124], ["O", 0.34, 0.3046, 0.7245], ["O", 0.9986, 0.7744, 0.6027], ["O", 0.8764, 0.3783, 0.4539], ["O", 0.9186, 0.7604, 0.526], ["O", 0.1369, 0.1712, 0.7849], ["Sc", 0.6463, 0.1016, 0.919], ["O", 0.366, 0.9555, 0.5823], ["Si", 0.887, 0.6193, 0.6838], ["Si", 0.4219, 0.1953, 0.844], ["Sc", 0.7699, 0.7099, 0.7777], ["O", 0.3604, 0.8879, 0.452], ["O", 0.8828, 0.6344, 0.9073], ["Si", 0.4007, 0.4618, 0.8576], ["O", 0.6125, 0.2586, 0.6661], ["O", 0.2185, 0.7047, 0.4831], ["O", 0.5344, 0.168, 0.8116], ["O", 0.2909, 0.5573, 0.8578], ["O", 0.5174, 0.0511, 0.6329], ["O", 0.5002, 0.7392, 0.9487], ["O", 0.0104, 0.9649, 0.487], ["O", 0.9053, 0.8459, 0.9887], ["Sc", 0.3232, 0.7328, 0.8496], ["Si", 0.5632, 0.1909, 0.503], ["O", 0.0963, 0.2538, 0.8651], ["Si", 0.8908, 0.4891, 0.9135], ["O", 0.2844, 0.7446, 0.7901], ["O", 0.9611, 0.4331, 0.7973], ["O", 0.8373, 0.7564, 0.8342]]}, "definitions": "The barrier for holes is the channel's valence edge less the insulator's, and that for electrons is the insulator's conduction edge less the channel's. By our own rule, the glass's valence edge passes over one filled level for every 20 anions, which in oxides usually puts it 0.2 to 0.7 eV under the highest, and with nitrogen can put it further. Its conduction edge passes over up to as many empty levels that are spread over fewer than ten atoms.", "run_times": ["r²SCAN and HSE06 on the channel's crystal in our DFT code (8 atoms): 26 s on 16 vCPUs (Intel Xeon).", "melt, quench and vibrations of the glass with PET-MAD, 6 runs (116 atoms): 1,742 to 3,213 s each on 4 vCPUs (AMD EPYC, Intel Xeon).", "r²SCAN relaxation of the glass in our DFT code, 6 runs (116 atoms): 104 to 599 s each on 16 vCPUs (AMD EPYC, Intel Xeon).", "levels of the glass in our DFT code, once with HSE06 and twice with dielectric-dependent PBE0, 6 runs (116 atoms): 260 to 508 s each on 16 vCPUs (AMD EPYC, Intel Xeon).", "melt and quench of the insulator on the channel with PET-MAD, 10 runs (220 atoms): 577 to 1,751 s each on 16 vCPUs (AMD EPYC, Intel Xeon).", "r²SCAN relaxation of the stack in our DFT code, 10 runs (220 atoms): 93 to 541 s each on 16 vCPUs (AMD EPYC, Intel Xeon)."]}